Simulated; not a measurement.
{"formula": "Ca2Pd6Te", "space_group": "C2/m", "property": "plasma frequency and Fermi velocity", "method": {"name": "r²SCAN", "program": "The DFT code and BoltzTraP2 26.3.1", "known_error": "In our tests on 28 metals, its plasma frequencies missed the measured ones by 13% in the median and were mostly too high, most of all in the magnets Fe and FeSn, at 1.7 and 2.6 times the measured."}, "notes": ["BoltzTraP2 interpolated the bands from 7454 irreducible k-points. The sums over the Fermi surface are at 300 K, without spin–orbit coupling. The plasma frequency is Drude's, unscreened. All electrons are taken to have one mean free path λ, which isn't calculated. Correlations that make electrons heavier are left out."], "structure": {"cell": {"a": 9.947, "b": 5.675, "c": 6.311, "beta": 104.08}, "sites": [["Ca", "4i", 0.3614, 0, 0.1678], ["Pd", "4i", 0.1191, 0, 0.6796], ["Pd", "8j", 0.1422, 0.2593, 0.321], ["Te", "2a", 0, 0, 0]], "relaxed_in": "r²SCAN", "starting_structure": "a calculated one from the Alexandria database"}, "values": {"plasma_frequency_eV": 3.33, "rms_fermi_velocity_1e5_m_per_s": 4.0, "resistivity_times_mean_free_path_1e-16_ohm_m2": 19.7, "lowest_plasma_frequency_eV": 2.89, "highest_plasma_frequency_eV": 3.96, "resistivity_times_mean_free_path_along_best_axis_1e-16_ohm_m2": 14.8, "resistivity_times_mean_free_path_along_worst_axis_1e-16_ohm_m2": 23.7}, "ground_state": {"method": "r²SCAN", "program": "dft", "energy_above_hull_meV_per_atom": 79, "magnetic_order": "none"}, "notes_on_the_results": {"notes": ["The plasma frequency is 3.96 eV at 26° from [101], 3.03 along b and 2.89 along [10−1], with a root mean square of 3.33. On their own k-mesh, these sums have 0.51 states per eV and atom at the Fermi level.", "The resistivity times λ is 14.8 × 10⁻¹⁶ Ω m² at 25° from [101], 23.3 along b and 23.7 along [10−1], with a harmonic mean of 19.7."]}, "run_times": {"this_property": ["r²SCAN single point with band energies, 17 runs (9 atoms, 288 k-points): from 16 s (bands at 129 k-points) to 33 s (bands at 1,065 k-points) on 16 vCPUs, summing to 7.2 min.", "BoltzTraP2, band interpolation and Boltzmann transport, 4 runs (9 atoms, 6 bands): from 3 s (129 irreducible k-points) to 22 s (2,496 irreducible k-points) on 4 vCPUs (AMD EPYC), summing to 33 s.", "BoltzTraP2, band interpolation and Boltzmann transport (9 atoms, 6 bands, 7,454 irreducible k-points): 2.5 min on 32 vCPUs (AMD EPYC).", "Together these used 3.3 vCPU-hours."]}}